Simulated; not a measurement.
{"formula": "Ag2Mo2O7", "space_group": "P-1", "property": "surface energy and band edges", "of": {"face": "(0 1 0)", "termination": "2 O, with O at 0.16 Å beneath it as cut"}, "method": {"name": "r²SCAN on a slab, with HSE06 for the band edges that are marked so", "program": "dft", "known_error": "In our tests on ten faces, ionisation energies were on average 0.4 eV off in HSE06 and 0.8 in r²SCAN, and up to 1.1 and 1.7 too low (MgO), and seven faces' affinities 0.3 and 0.4 eV off on average, and up to 0.9 and 1.2; the surface energy is untested."}, "notes": ["The cut breaks 8.6 Mo–O (2.21 to 2.25 Å) and 4.3 Ag–O (2.67 Å) bonds per nm², besides 4.3 Ag–O (2.86 Å) contacts, for the two new faces together.", "The slab is bare and stoichiometric. A learned potential (PET-OMat) chose its cut and starting positions, from which r²SCAN relaxed it, with its middle held. A reconstruction may have been missed.", "The remaining notes are on the crystal's structure and ground state.", "r²SCAN puts Cu's and Ag's filled d levels too high, so such a compound's gap is typically 0.8 to 1.5 eV too narrow, and can close."], "caution": "Some of these results are doubtful; see the notes after them.", "values": {"surface_energy_J_per_m2": 0.39, "ionisation_energy_eV": 6.12, "electron_affinity_eV": 4.09, "ionisation_energy_hse06_eV": 6.84, "electron_affinity_hse06_eV": 3.76, "gap_at_face_eV": 2.03, "tensile_surface_stress_averaged_over_directions_N_per_m": 1.9, "outer_atoms_move_out_from_slab_middle_A": {"O": -0.03}}, "structure": {"cell": {"a": 6.07, "b": 7.523, "c": 7.672, "alpha": 111.51, "beta": 92.5, "gamma": 113.14}, "sites": [["Ag", "2i", 0.2061, 0.2135, 0.2255], ["Ag", "2i", 0.2266, 0.7286, 0.5428], ["Mo", "2i", 0.2408, 0.7295, 0.0433], ["Mo", "2i", 0.3293, 0.3247, 0.7472], ["O", "2i", 0.075, 0.3789, 0.8928], ["O", "2i", 0.1388, 0.7502, 0.8383], ["O", "2i", 0.1669, 0.0537, 0.6667], ["O", "2i", 0.2501, 0.3902, 0.5647], ["O", "2i", 0.3571, 0.6409, 0.2682], ["O", "2i", 0.374, 0.9904, 0.2174], ["O", "2i", 0.4955, 0.3347, 0.0329]], "relaxed_in": "r²SCAN", "starting_structure": "a measured one from the Crystallography Open Database", "slab": {"atoms": 66, "thickness_A": 18.9, "surface_cell": {"a": 6.07, "b": 7.67, "gamma": 87.5}}}, "ground_state": {"method": "r²SCAN", "program": "dft", "energy_above_hull_meV_per_atom": 0, "magnetic_order": "none"}, "notes_on_the_results": {"notes": ["Relaxing moves Ag atoms by up to 1.0 Å, so the values are of a face that has rearranged, and may no longer end as it was cut.", "Another cut of this face gives 0.32 J/m²."]}, "run_times": {"this_property": ["The learned potential PET-OMat, first guess at the structure, which DFT may not use (22 atoms): 13 s on 4 vCPUs (Intel Xeon).", "The learned potential PET-OMat, screening and relaxations of candidate slabs, 4 runs: from 2.7 min (at most 128 atoms, 1 face) to 19 min (at most 128 atoms, 16 faces) on 16 vCPUs (AMD EPYC), summing to 31 min.", "r²SCAN relaxation in a fixed cell, 10 runs (cell with vacuum): from 27 s (44 atoms, 9 k-points, 7 steps) to 78 s (110 atoms, 6 k-points, 8 steps) on 16 vCPUs (AMD EPYC), summing to 7.9 min.", "r²SCAN single point, 14 runs: from 7 s (22 atoms, 48 k-points) to 45 s (110 atoms, 9 k-points, cell with vacuum) on 16 vCPUs (AMD EPYC), summing to 5.0 min.", "r²SCAN single point, 3 runs (44 atoms, 4 k-points, cell with vacuum): 26 to 32 s each on 4 vCPUs (AMD EPYC), summing to 87 s.", "r²SCAN single point with band energies, 5 runs (bands at 20 k-points, cell with vacuum): from 44 s (66 atoms, 12 k-points) to 95 s (110 atoms, 9 k-points) on 16 vCPUs (AMD EPYC), summing to 5.1 min.", "r²SCAN single point with band energies (22 atoms, 36 k-points, bands at 1 k-point): 18 s on 4 vCPUs (AMD EPYC).", "HSE06 single point with band energies (22 atoms, 36 k-points, bands at 2 k-points): 33 s on 16 vCPUs (AMD EPYC).", "HSE06 single point, 4 runs (4 k-points, cell with vacuum): from 26 s (44 atoms) to 73 s (66 atoms) on 16 vCPUs (AMD EPYC), summing to 3.0 min.", "Together these used 14 vCPU-hours.", "These runs were for 5 cuts of its faces together."]}}